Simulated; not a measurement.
{"material": "Fm-3m TiC(100) on I4/mmm TaNi₂(001)", "family": "joints between two conductors", "design": {"substrate": "TaNi2", "film": "TiC", "fit": 1}, "method": "One abrupt interface between two stoichiometric slabs in vacuum, at 0 K, with the film strained to the substrate. Indices are on the axes of each space group's standard setting. Each crystal was relaxed beforehand in r²SCAN+rVV10 in VASP. The learned potential PET-MAD ranked its faces and endings, and with D3 chose the arrangement, and but for magnetic metals and some other magnets set the film's thinning and inner displacements and each slab's far face, which DFT holds as they are. r²SCAN+rVV10 in our DFT code (PAW, 480 eV, dipole correction) relaxed up to 6 Å on each side of the interface, and the same atoms of each slab alone, for up to three pairs of endings. The values are those of the pair with the highest work of separation less the cost of its two cuts, which is the potential's less what the bare slabs gain in DFT.", "check_against_measurements": {"summary": "The works were compared with published values for 30 pairs. The 6 pairs of solid elements, whose values rest on estimated surface energies, were 0.27 J/m² off (root mean square), but the 24 of a metal on a carbide, nitride or boride, mostly measured as liquid drops and then raised by 28% (the median by which the solid metals' calculated surface energies exceed their liquids' measured surface tensions), were 1.3 J/m² too high on average, and their differences hardly beat predicting none (1.15 against 1.26 J/m²). The work functions of 41 faces, nearly all of elements, were 0.31 eV off, and 0.11 eV too low on average. Works between other compounds, and the distance, are unchecked. About a fifth of the library was added after this comparison: most of its magnets, ordered alloys and semimetals, every crystal of over 24 atoms, and those with Pr, Nd or a noble gas.", "properties": {"work of separation": {"bar": "missed, with an error in a change of 1.18 J/m², against a bar of 0.45 and 1.44 for predicting no change", "least_change_taken_as_resolved": "1.45 J/m²"}, "contact potential": {"bar": "missed, with an error in a change of 0.41 eV, against a bar of 0.30 and 0.82 for predicting no change", "least_change_taken_as_resolved": "0.45 eV"}}}, "warnings": ["Nothing tests how far the two crystals would react in time, or whether this interface could be grown. Other faces, endings or oxygen contents can give very different values."], "substrate": {"formula": "TaNi2", "space_group": "I4/mmm", "lattice_lengths_A": [3.135, 3.135, 7.807], "face": "(001)", "cells_in_the_ending": 1, "outer_planes_before_relaxing": "Ni, Ta at 1.3 Å, Ni at 2.6 Å", "on_the_relaxed_bare_face": "each element's outermost atom lies at a depth of 0.0 Å for Ni and 1.2 Å for Ta", "bare_work_function_eV": 5.21}, "film": {"formula": "TiC", "space_group": "Fm-3m", "lattice_lengths_A": [4.326, 4.326, 4.326], "face": "(100)", "cells_in_the_ending": 1, "outer_planes_before_relaxing": "TiC, TiC at 2.2 Å", "on_the_relaxed_bare_face": "each element's outermost atom lies at a depth of 0.0 Å for C and 0.1 Å for Ti", "note": "The lattice lengths are the unstrained crystal's, and the bare levels the strained film's.", "bare_work_function_eV": 4.58}, "fit": "1 cell of TiC(100) on 1 of TaNi₂(001), with [01-1] along [010], in 9.8 Å² and 21 atoms; the film is strained by +2.5% and +2.5% in the plane and −1.0% along its normal", "values": {"work_of_separation_J_per_m2": 4.73, "shortest_distance_across_A": 1.86, "contact_potential_eV": -0.64}, "standard_errors": {}, "definitions": {"work_of_separation_J_per_m2": "The energy to part the interface into two relaxed slabs, with the film still strained.", "shortest_distance_across_A": "The shortest distance between an atom of the substrate and one of the film.", "contact_potential_eV": "The film's work function less the substrate's, on the bare faces that join."}, "search": ["the learned potential PET-MAD, with D3's dispersion, relaxed 32 placings, and has a work of separation of 5.08 J/m² for this one", "TaNi₂ ends, before relaxing and in one cell of its face, in Ni, Ta at 1.3 Å, Ni at 2.6 Å", "TiC ends, before relaxing and in one cell of its face, in TiC, TiC at 2.2 Å"], "other_endings": [], "bonding": "shortest distance across 1.86 Å (C–Ni, the film's atom first); contacts within 1.17 times their covalent radii and 0.7 Å of both atoms' shortest: C–Ni 10.2 per nm² at 1.86 Å, Ti–Ta 10.2 per nm² at 3.22 Å", "structure": {"cell_A": [[3.135, 0.0, 0.0], [0.0, 3.135, 0.0], [0.0, 0.0, 35.84]], "symbols": "Ni Ta Ni Ni Ta Ni Ni Ta Ni Ti C Ti C Ti C Ti C Ti C Ti C", "substrate_atoms": 9, "positions_from_the_learned_potential_A": [[1.56, 1.57, 6.5], [3.13, 3.13, 7.73], [1.57, 1.57, 9.08], [3.13, 0.0, 10.34], [1.57, 1.57, 11.65], [3.13, 3.13, 12.96], [1.57, 1.57, 14.25], [3.13, 3.13, 15.51], [1.57, 1.57, 16.81], [1.57, 1.57, 29.25], [3.13, 0.0, 29.34], [3.13, 0.01, 27.18], [1.56, 1.57, 27.2], [1.57, 1.57, 25.06], [3.13, 0.0, 25.06], [3.13, 0.01, 22.92], [1.57, 1.57, 22.91], [1.56, 1.57, 20.81], [3.13, 0.0, 20.77], [3.13, 0.01, 18.73], [1.57, 1.57, 18.67]], "relaxed_positions_A": [[1.56, 1.57, 6.5], [3.13, 3.13, 7.73], [1.57, 1.57, 9.08], [3.13, 0.0, 10.34], [1.57, 1.57, 11.65], [3.13, 3.14, 12.98], [1.57, 1.57, 14.26], [3.13, 3.14, 15.51], [1.57, 1.57, 16.84], [1.57, 1.57, 29.27], [3.13, 0.0, 29.36], [3.13, 0.0, 27.2], [1.56, 1.57, 27.22], [1.57, 1.57, 25.08], [3.13, 0.0, 25.08], [3.13, 0.0, 22.94], [1.57, 1.57, 22.94], [1.57, 1.57, 20.82], [3.13, 0.0, 20.79], [3.13, 0.0, 18.73], [1.57, 1.57, 18.7]], "largest_force_eV_per_A": 0.028}, "run_times": ["structure search with the learned potential PET-MAD and D3 (21 atoms): 68 s on 16 vCPUs (AMD EPYC).", "r²SCAN+rVV10 relaxation of a slab in our DFT code, 3 runs (9 to 21 atoms): 26 to 73 s each on 16 vCPUs (Intel Xeon).", "r²SCAN+rVV10 single point of a slab in our DFT code, 3 runs (9 to 21 atoms): 6 to 37 s each on 16 vCPUs (AMD EPYC, Intel Xeon)."]}